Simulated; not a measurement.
{"formula": "ScRh2Zn", "space_group": "P4/mmm", "property": "relaxed structure and formation energy", "method": {"name": "r²SCAN", "program": "dft", "known_error": "On alloys and other crystals with few anions or none in our tests, it missed measured formation enthalpies by 0.05 eV per atom and volumes by 1.5% on average. Its competing phases and elements may have used any of our builds. Put on one zero, their energies agreed within 0.13 meV per atom in nine of ten, but about one magnetic run in fifty ended in another state."}, "notes": ["A learned potential took the relaxation's first steps, and DFT finished it. No distortion of lower symmetry was looked for, except any that an order of spins or orbitals brings, so the crystal may be unstable against one.", "The hull is built from a list of measured and predicted phases of these elements, in the same method. Most of those were relaxed by a learned potential and then loosely by DFT, which in a few left the potential's cell as it was.", "In our tests the cohesive energies of 22 transition metals missed by 0.4 eV per atom on average, and a compound carries its elements' errors in proportion.", "The states at the Fermi level are averaged over about 0.1 eV.", "The formation energy is relative to hcp Sc (ferromagnetic in r²SCAN, unlike the real metal; the moments lower that metal by about 40 meV per Sc atom), fcc Rh and hcp Zn."], "values": {"formation_energy_eV_per_atom": -0.808, "energy_above_hull_meV_per_atom": 22, "cohesive_energy_eV_per_atom": 4.9, "band_gap_eV": 0.0, "states_at_fermi_level_per_eV_per_atom": 0.33, "unenhanced_sommerfeld_coefficient_mJ_per_K2_per_mol_of_atoms": 0.78, "density_g_per_cm3": 8.85, "volume_Å3_per_atom": 14.83, "magnetic_order": "none", "dimensions_of_bonding": 3, "is_polar": false, "nearest_neighbours_Å": {"Rh–Zn": 2.63, "Sc–Rh": 2.73}, "neighbours": {"Sc": "8 Rh at 2.73 Å, 2 Zn at 3.01 Å and 4 Sc at 3.14 Å", "Rh": "4 Zn at 2.63 Å, 4 Sc at 2.73 Å and 6 Rh (1 at 2.84, 4 at 3.14 and 1 at 3.19 Å)", "Zn": "8 Rh at 2.63 Å and 2 Sc at 3.01 Å"}, "shortest_distances_of_other_pairs_Å": {"Zn–Zn": 3.14}, "lowest_mixture_of_other_formulas": [{"formula": "Sc2Rh3Zn", "space_group": "P-3m1", "share_of_atoms": 0.5, "formation_energy_eV_per_atom": -0.936, "structure_is_from": "Alexandria"}, {"formula": "ScRh3Zn2", "space_group": "P-3m1", "share_of_atoms": 0.5, "formation_energy_eV_per_atom": -0.716, "structure_is_from": "OQMD"}], "energy_above_that_mixture_meV_per_atom": 18}, "structure": {"cell": {"a": 3.136, "c": 6.029}, "sites": [["Sc", "1a", 0, 0, 0], ["Rh", "2h", 0.5, 0.5, 0.2648], ["Zn", "1b", 0, 0, 0.5]], "relaxed_in": "r²SCAN", "before_relaxation": {"source": "a calculated one from the Open Quantum Materials Database", "space_group": "P4/mmm", "cell": {"a": 3.165, "c": 6.083}, "sites": [["Sc", "1a", 0, 0, 0], ["Rh", "2h", 0.5, 0.5, 0.2637], ["Zn", "1b", 0, 0, 0.5]]}}, "notes_on_the_results": {"notes": ["The crystal lies 22 meV per atom above another structure of this formula, one from OQMD in space group P4/mmm too but with its atoms arranged differently. That structure has a formation energy of −0.830 eV per atom and 14.7 Å³ per atom, and is listed with 4 atoms in its primitive cell. On its own mesh of k-points, that structure's gap is zero in r²SCAN.", "No lower state came from starting with parallel spins."]}, "run_times": {"relaxation_and_ground_state": ["The learned potential PET-MAD, first guess at the structure, which DFT may not use (4 atoms): 13 s on 4 vCPUs (Intel Xeon).", "r²SCAN single point, 4 runs (4 atoms): from 6 s (150 k-points, spin-polarised) to 12 s (512 k-points, spin-polarised, light settings) on 4 vCPUs (Intel Xeon), summing to 32 s.", "r²SCAN relaxation (4 atoms, 600 k-points, 5 steps): 12 s on 4 vCPUs (Intel Xeon).", "r²SCAN relaxation (4 atoms, 3,584 k-points, 5 steps): 9 s on 16 vCPUs (Intel Xeon).", "r²SCAN single point with band energies (4 atoms, 810 k-points, bands at 325 k-points): 16 s on 4 vCPUs (Intel Xeon).", "Together these used 7.3 vCPU-minutes."]}}